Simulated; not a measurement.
{"property": "core-level binding energies and their shifts (XPS)", "surface": "bare Co(0001)", "species": "What this step leaves on the surface.", "step": "Dissociative adsorption, on bare Co(0001): AlHMe₂ monomer dissociates at its bond to H", "equation": "AlHMe₂ → AlMe₂* + H*", "notation": "A star marks what is bound to the surface. Me is methyl. AlHMe₂ arrives as a monomer. Such compounds can form dimers or chains, and the energies leave out what it takes to part those.", "molecules": ["AlHMe₂, hydridodimethylaluminium (DMAH)"], "structure_from": "r²SCAN+rVV10 in our DFT code relaxed it, after a search with a learned potential. In that functional the step's energy is -2.51 eV, where a negative one is downhill. That doesn't show that the step occurs, and the product may have lower forms.", "series": ["Core levels after a step on several surfaces: AlHMe₂ monomer dissociates at its bond to H, changing the surface"], "slab": "The slab was cut from the bulk crystal, with 4 atomic layers. The lowest 2 are held at the bulk's places. Here its cell has 64 Co, Al, 7 H and 2 C in all, on 0.84 nm², which makes 1.19 of the added species per nm².", "definition": "A binding energy is the energy that takes one electron out of that atom's core shell, with the other electrons relaxed and the nuclei held, as in the main line of an X-ray photoelectron spectrum (XPS). It counts from the Fermi level. For a shift from a gas, the clean face's work function is added. A shift is this line less the other, so that a positive one is a higher binding energy. Its initial-state part is the change in the depth of the shell's Kohn–Sham level without a hole, and its final-state part is the rest, which is negative where the hole is better screened. Satellites, multiplets and vibrations are left out.", "method": "Plane-wave PAW DFT in VASP 6.6.1, in r²SCAN, RPBE and PBEsol, all on that one structure, with a cutoff of 450 eV, real-space projectors, Gaussian smearing of 0.15 eV, a shifted 3×3 mesh, and the Coulomb kernel cut off across the vacuum. The PAW files are Co, Al_GW, H and C. Each energy is the difference of two self-consistent total energies, with and without the hole (ΔSCF). The hole is spherical and has no spin, and the rest of the core is frozen. The runs are spin-polarised, with a free moment. The electron goes to the Fermi level. Our own classical correction, for a charge and its mirror image with the calculated dipole, takes out the repulsion of the hole's periodic images. Charges are Bader's, from critic2, and count the hole's own. They're only a rough guide to a shift, since a hole makes its atom's basin swell, and the border between two atoms of one element moves easily. So a species' gain of Bader electrons overstates what the hole draws from the slab, most of all where its atom is bonded to the surface. A bond here is a distance within about 0.4 Å of the sum of two covalent radii. For H that is 0.3 Å, so a line's fragment may be named without an H that bridges to the surface.", "scale": "The calculation gives only differences, so each functional is made to match one measured line of each element, which no shift depends on: Al 2p3/2 at 72.7 eV from the Fermi level in aluminium (as given by Preobrajenski et al., 2021); C 1s at 290.84 eV in CH4 gas (as given by Wang and Chong, 2025); Co 2p3/2 at 778.06 eV from the Fermi level in CoTe₂ (as given by Shelke et al., 2025).", "known_errors": "Our lab check was on faces of metals, clean and with atoms or small molecules. r²SCAN missed 19 measured shifts of the substrate's own top atoms by 0.07 eV on average, or 20% of their mean size (RPBE by 0.06 eV and PBEsol by 0.06 eV), and by 0.1 at most, and had the right sign in 15 of the 15 of 0.2 eV or more. It missed 34 binding energies by 0.20 eV on average, or 0.05% (RPBE by 0.26 eV and PBEsol by 0.27 eV), and by 0.7 at most. In a change of those from one species or surface to another it missed by 0.29 eV, or 23% of the changes' mean size. That met our own marks. It had no case like this one, with such a species on this sort of substrate, so these values' errors may be larger. The scale of Al and Co is set in a metallic crystal, and carries over to other materials less well. On such scales r²SCAN's binding energies of gases were off from measurements by -0.1 to +0.1 eV for Sn, -1.2 to -0.3 eV for Ti, -1.1 to -0.3 eV for Cr, +0.3 to +0.4 eV for Fe and +0.2 to +0.9 eV for Co (at most 0.3%), and no other element was tested. A distance between such a line and another element's has that error too, and shifts between like compounds should be surer. On the molecules by which we chose the PAW files, r²SCAN's shifts differed on average from those of all-electron PySCF, whose whole core relaxes, by 0.15 eV for Al (6%; 6 molecules; 0.09 eV in the final-state part alone), 0.05 eV for C (1%; 10 molecules; 0.03 eV in the final-state part alone) and 0.04 eV for Co (5%; 2 molecules; 0.17 eV in the final-state part alone). In tests on Al, Cu or Ru, a line moved by 0.02 eV on average and 0.07 at most with the holes twice as far apart, at the same coverage (6 holes, in PBEsol); by 0.01 eV on average and 0.02 at most with a finer k-mesh (6 holes, in PBEsol); by 0.04 eV on average and 0.14 at most with a cutoff of 600 eV and exact projectors (6 holes, in r²SCAN). At the top of a tall species the holes' distance moved one by 0.11 eV. No thicker slab of a metal was tested. No shift of a surface species from a free molecule was checked against measurements, and such a one also has the error of the face's vacuum level. The lines are for this coverage, and include the field of the species in the other cells. In three PBEsol tests outside metals, a quarter of the coverage moved a line by 0.14 to 0.37 eV, or 14 to 27% of the species' change to the vacuum level. A line also depends on its structure: bonds 0.02 Å shorter moved one molecule's Hf 4f by 0.22 eV.", "substrate": {"about": "Its own lines are of a hole in a supercell of 36 atoms of the bulk crystal, at the slab's calculated lattice. The scales' crystals have lattices of their own, so even a pure metal's line can differ a little from the one that sets its scale.", "binding_energy_eV": {"Co 2p3/2": {"r²SCAN": 778.42, "RPBE": 778.29, "PBEsol": 778.35}}, "clean_face's_work_function_eV": {"r²SCAN": 5.01, "RPBE": 4.78, "PBEsol": 5.1}, "work_function_with_the_species_in_r²SCAN_eV": 4.55}, "lines": [{"line": "Al 2p3/2", "atom": "Al1", "which_is": "Al in C2H6Al, bonded to 2 C, and to 3 Co of the surface", "atoms_like_it_with_itself": 1, "bond_lengths_ang": {"C": [1.95, 2.02], "surface Co": [2.48, 2.48, 2.5]}, "height_over_the_clean_face's_outermost_heavy_atom_ang": 2.1, "binding_energy_eV": {"r²SCAN": 72.31, "RPBE": 72.34, "PBEsol": 72.31}, "shifts": [{"from": "free AlHMe2's Al bonded to H and 2 C", "eV": {"r²SCAN": -2.47, "RPBE": -2.63, "PBEsol": -2.37}, "initial-state_part_in_r²SCAN_eV": 0.87, "final-state_part_in_r²SCAN_eV": -3.34}], "in_r²SCAN": {"bader_charge_without_and_with_the_hole_e": [2.06, 1.26], "species'_gain_of_bader_electrons_with_the_hole": 1.52, "correction_for_the_hole's_images_already_included_eV": -0.01}}, {"line": "C 1s", "atom": "C2", "which_is": "C in C2H6Al, bonded to 3 H and Al", "atoms_like_it_with_itself": 1, "bond_lengths_ang": {"H": [1.09, 1.09, 1.09], "Al": [1.95]}, "height_over_the_clean_face's_outermost_heavy_atom_ang": 3.6, "binding_energy_eV": {"r²SCAN": 283.2, "RPBE": 283.3, "PBEsol": 283.26}, "shifts": [{"from": "free AlHMe2's C bonded to 3 H and Al", "eV": {"r²SCAN": -1.44, "RPBE": -1.57, "PBEsol": -1.38}, "initial-state_part_in_r²SCAN_eV": 0.6, "final-state_part_in_r²SCAN_eV": -2.04}], "in_r²SCAN": {"bader_charge_without_and_with_the_hole_e": [-0.72, -1.36], "species'_gain_of_bader_electrons_with_the_hole": 0.56, "correction_for_the_hole's_images_already_included_eV": -0.21}}, {"line": "C 1s", "atom": "C3", "which_is": "C in C2H6Al, bonded to 3 H and Al", "atoms_like_it_with_itself": 1, "bond_lengths_ang": {"H": [1.1, 1.1, 1.1], "Al": [2.02]}, "height_over_the_clean_face's_outermost_heavy_atom_ang": 2.6, "binding_energy_eV": {"r²SCAN": 283.04, "RPBE": 283.13, "PBEsol": 283.13}, "shifts": [{"from": "free AlHMe2's C bonded to 3 H and Al", "eV": {"r²SCAN": -1.6, "RPBE": -1.74, "PBEsol": -1.51}, "initial-state_part_in_r²SCAN_eV": 1.29, "final-state_part_in_r²SCAN_eV": -2.89}], "in_r²SCAN": {"bader_charge_without_and_with_the_hole_e": [-0.67, -1.36], "species'_gain_of_bader_electrons_with_the_hole": 0.57, "correction_for_the_hole's_images_already_included_eV": -0.05}}, {"line": "Co 2p3/2", "atom": "Co4", "which_is": "surface Co bonded to H and 9 Co, and to Al of the species", "atoms_like_it_with_itself": 1, "bond_lengths_ang": {"H": [1.71], "Co": "2.41 to 2.51", "species Al": [2.5]}, "height_over_the_clean_face's_outermost_heavy_atom_ang": 0.0, "doubt": "The atom has a moment, so its measured line is split by the hole's spin, and this is only about the mean of those parts.", "binding_energy_eV": {"r²SCAN": 778.38, "RPBE": 778.2, "PBEsol": 778.22}, "shifts": [{"from": "the substrate's own line", "eV": {"r²SCAN": -0.04, "RPBE": -0.09, "PBEsol": -0.13}, "initial-state_part_in_r²SCAN_eV": -0.13, "final-state_part_in_r²SCAN_eV": 0.09}], "in_r²SCAN": {"bader_charge_without_and_with_the_hole_e": [-0.26, -0.27], "moment_without_and_with_the_hole_muB": [1.6, 0.32], "correction_for_the_hole's_images_already_included_eV": 0.0}}, {"line": "Co 2p3/2", "atom": "Co5", "which_is": "surface Co bonded to H and 9 Co", "atoms_like_it_with_itself": 2, "bond_lengths_ang": {"H": [1.79], "Co": "2.41 to 2.48"}, "height_over_the_clean_face's_outermost_heavy_atom_ang": 0.0, "doubt": "The atom has a moment, so its measured line is split by the hole's spin, and this is only about the mean of those parts.", "binding_energy_eV": {"r²SCAN": 778.37, "RPBE": 778.16, "PBEsol": 778.19}, "shifts": [{"from": "the substrate's own line", "eV": {"r²SCAN": -0.05, "RPBE": -0.14, "PBEsol": -0.16}, "initial-state_part_in_r²SCAN_eV": -0.08, "final-state_part_in_r²SCAN_eV": 0.03}], "in_r²SCAN": {"bader_charge_without_and_with_the_hole_e": [0.06, -0.05], "moment_without_and_with_the_hole_muB": [1.83, 0.48], "correction_for_the_hole's_images_already_included_eV": 0.0}}, {"line": "Co 2p3/2", "atom": "Co6", "which_is": "surface Co bonded to 9 Co, and to Al of the species", "atoms_like_it_with_itself": 2, "bond_lengths_ang": {"Co": "2.47 to 2.52", "species Al": [2.48]}, "height_over_the_clean_face's_outermost_heavy_atom_ang": 0.2, "doubt": "The atom has a moment, so its measured line is split by the hole's spin, and this is only about the mean of those parts.", "binding_energy_eV": {"r²SCAN": 778.35, "RPBE": 778.16, "PBEsol": 778.21}, "shifts": [{"from": "the substrate's own line", "eV": {"r²SCAN": -0.06, "RPBE": -0.13, "PBEsol": -0.14}, "initial-state_part_in_r²SCAN_eV": -0.13, "final-state_part_in_r²SCAN_eV": 0.07}], "in_r²SCAN": {"bader_charge_without_and_with_the_hole_e": [-0.01, -0.07], "moment_without_and_with_the_hole_muB": [1.79, 0.48], "correction_for_the_hole's_images_already_included_eV": 0.0}}], "agreement_of_the_functionals": {"shifts_whose_sign_they_agree_on": 3, "shifts_whose_sign_they_disagree_on": 0, "other_shifts_within_0.1_eV_of_zero_in_one_or_more": 3, "their_mean_span": "0.16 eV, or 17% of the shifts' mean size"}, "clean_face's_top_atoms'_binding_energies_in_r²SCAN_eV": ["Co bonded to 9 Co, 0.0 Å deep: 778.28", "Co bonded to 12 Co, 1.9 Å deep: 778.47"], "structure": {"about": "In Å, with z along the outward normal. The atoms with lines are numbered, and the rest of the species and the slab's nearest atoms follow.", "cell_ang": [[9.853, 0.0, 0.0], [-4.927, 8.533, 0.0], [0.0, 0.0, 21.0]], "atoms": ["Al1 0.00 0.00 0.00", "C2 0.11 1.17 1.56", "C3 -0.12 -1.94 0.55", "Co4 -1.32 0.57 -2.04", "Co5 -2.54 2.68 -2.05", "Co6 -0.08 -1.60 -1.90", "H 0.00 2.22 1.29", "H 1.08 1.05 2.05", "H -0.66 0.92 2.30", "H -1.03 -1.95 1.17", "H -0.14 -2.88 -0.02", "H 0.76 -2.02 1.21", "H -2.51 1.23 -1.01", "Co -1.29 -0.87 -3.97", "Co -1.32 3.39 -4.00", "Co -2.56 1.26 -4.02", "Co -3.78 3.39 -4.02", "Co -0.10 1.27 -4.02", "Co -3.76 4.80 -2.12", "Co -0.07 2.67 -2.07", "Co -1.32 4.81 -2.10", "Co -3.78 0.55 -2.05", "Co 2.38 -1.57 -2.08", "Co 1.16 0.57 -2.12", "Co -5.02 2.68 -2.09", "Co -1.33 -3.73 -2.11", "Co -2.56 -1.59 -2.09", "Co -0.09 -2.98 -3.98", "Co 1.13 -0.88 -3.99", "Co -5.01 1.26 -4.00", "Co -2.54 5.53 -4.02", "Co -3.78 -0.87 -4.01", "Co -2.55 -3.00 -4.02"]}, "run_times": ["the ground state of a slab in VASP, in PBEsol and then RPBE and then r²SCAN (74 atoms): 5,317 s on 16 vCPUs (AMD EPYC).", "a core hole of a slab in VASP, in PBEsol and then RPBE and then r²SCAN, 6 runs (74 atoms): 5,640 to 8,541 s each on 16 vCPUs (AMD EPYC, Intel Xeon)."]}